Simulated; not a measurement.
{"material": "amorphous SiO₂/largely crystalline HfO₂ with an oxide layer of 75% Te and 25% Dy", "family": "dipole layers between amorphous silica and largely crystalline hafnia", "design": {"dopant": "Te", "codopant": "Dy", "share": 25}, "added_cations_1e14_per_cm2": {"Dy": 1.81, "Te": 5.44}, "method": "Learned potentials made this structure. NEP89 quenched the two films, and PET-MAD relaxed them, and then, with every mass set to 25 u, melted the middle of the stack at 5000 K, held it at 3200 K for 4.5 ps, cooled it to 1400 K in 9 ps and then to 100 K, and relaxed it. r²SCAN in our DFT code at 500 eV (PAW, Γ point, dipole correction) then relaxed it for up to 12 steps, towards 0.12 eV/Å. Atoms tagged 0 stayed where the potentials put them, and those tagged 2 moved as one body. The undoped stacks' and crystalline oxides' values were calculated beforehand in our DFT code, with the same PAW files. A threshold shift is the vacuum step of a blank, which is the same stack with a layer of HfO₂, less this stack's. The learned potential is poor for open 4f shells, so it melted Y in place of Dy, and only the DFT relaxation tells the two apart. There Dy is trivalent, with its 4f electrons held in the core, so their levels are left out of the gap.", "check_against_measurements": "This method missed its check: for six elements, differences between mean shifts were 0.32 V off, where 0.25 was allowed and predicting no change gives 0.44. That supports a large change's direction, and not its size. The other quantities are unchecked. Measured with Dy alone, in other stacks: about −0.25 V from a 1 nm cap, of which an unknown share reached the interface (Van Elshocht et al., Journal of Vacuum Science and Technology B 27, 209, 2009). No measured shift was compared for Te.", "limits": "There is no silicon channel, gate metal or fixed charge, and the layer was put at the interface by hand. The potentials have no explicit long-range electrostatics. PET-MAD's energies favour large dipoles more than r²SCAN's do, so it probably exaggerates differences between layers. The slab's free faces can set its gap. The melt's height is fixed by an assumed volume for each oxide, which the added thickness mostly repeats.", "note": "This is one small glass. Its step scatters from glass to glass by 0.6 to 1.2 V, depending on the layer, so only the mean of many is a prediction. A state's shares are as our DFT code divides it among the atoms, and another division would give other shares.", "caution": "Some of these results are doubtful; see the notes after them.", "zero_of_the_shifts": "The blank only adds HfO₂ to HfO₂, which should shift nothing, yet its vacuum step lies 0.26 ± 0.05 V from that of the stack with no layer, for an unknown cause. So the zero of these shifts is unsure by about that much, and those from the blank were mostly more negative than the measured ones.", "threshold_shift_of_all_cells_V": {"mean": -0.775, "standard_error": 0.076, "cells": 127, "mean_from_the_stack_with_no_layer": -0.503}, "r2SCAN": {"vacuum_step_hafnia_less_silica_eV": -0.546, "slab_gap_eV": 3.066, "highest_filled_state_shares": {"O": 0.95, "Si": 0.0, "Hf": 0.05, "Te": 0.0, "Dy": 0.0}, "lowest_empty_state_shares": {"O": 0.41, "Si": 0.03, "Hf": 0.01, "Te": 0.56, "Dy": 0.0}, "threshold_shift_V": -1.046, "largest_force_left_eV_per_angstrom": 0.082, "dopants": {"Dy": {"effective_coordination_number": 6.07, "oxygen_bond_angstrom": 2.3, "share_of_its_oxygens_on_Si": 0.08, "share_of_its_oxygens_on_Hf": 0.58}, "Te": {"effective_coordination_number": 3.24, "oxygen_bond_angstrom": 1.917, "share_of_its_oxygens_on_Si": 0.18, "share_of_its_oxygens_on_Hf": 0.41}}, "Si_O_Si_bridges": 46, "oxygens_on_one_Si": 4, "O_O_bonds": 0}, "structure_from_the_learned_potentials": {"cell_angstrom": [10.5, 10.5, 30.0], "elements": "O O O Si O Si O Si O O O Si Si O Si O Si O O Si O O O Si Si O O O Si Si O Si O Si O Si O Si O Si O O Si O Si O O O O Si O O O O O O O O O O Si O Si O Si O O O O O Si O O O O O Hf O Hf Hf Hf Hf O O O O Hf O O Hf O O Hf O O Hf O O Hf O O O Hf O O O O Hf O Hf Hf O O O Hf O Hf O Hf O Hf O O Hf O O O O O O O O O O Hf Hf O Hf O Hf O O Hf O O Te Te O O O Te O Dy Dy Te Te O O O O O O Te O O O O", "tags": "00010110010111000001011011011100011010101001101101001010110000110101000111112111221121212222221222112111212122122211121211122221211211212212211211111111111111111111111", "positions_angstrom": [[5.747, 2.725, 7.722], [1.735, 3.892, 5.754], [0.318, 4.396, 7.9], [6.188, 3.129, 9.224], [6.294, 5.914, 7.582], [4.721, 3.98, 11.724], [1.512, 3.901, 10.056], [0.259, 4.372, 6.273], [9.318, 0.576, 5.492], [8.322, 5.306, 12.293], [5.131, 6.697, 5.486], [9.871, 8.668, 11.332], [0.69, 5.054, 9.296], [1.378, 2.021, 11.787], [8.843, 1.992, 6.152], [10.344, 5.91, 5.869], [7.461, 5.685, 8.684], [9.013, 8.357, 6.132], [1.593, 8.544, 7.856], [6.917, 7.985, 10.708], [6.5, 4.325, 5.531], [5.737, 8.818, 9.914], [10.341, 10.035, 12.138], [5.953, 2.95, 6.133], [1.672, 7.964, 9.339], [6.628, 7.469, 12.224], [3.918, 0.04, 8.719], [9.893, 5.457, 10.201], [9.822, 5.659, 11.818], [4.317, 8.95, 9.091], [9.634, 3.344, 5.662], [9.035, 6.769, 6.334], [1.346, 0.962, 8.524], [1.625, 3.648, 11.64], [5.084, 2.482, 12.281], [6.416, 5.857, 5.953], [0.401, 8.552, 10.109], [2.049, 9.017, 6.373], [6.384, 1.736, 10.092], [10.226, 0.905, 8.555], [7.127, 6.576, 9.955], [4.352, 7.884, 7.825], [3.193, 3.701, 6.482], [1.634, 6.36, 9.223], [6.944, 5.99, 12.901], [0.735, 9.336, 5.516], [3.076, 8.434, 10.029], [5.654, 5.053, 12.481], [9.304, 1.963, 7.721], [6.083, 1.379, 11.649], [8.743, 6.346, 7.906], [9.842, 10.011, 7.828], [0.515, 4.65, 12.377], [4.4, 3.028, 5.568], [8.327, 8.822, 10.796], [3.531, 5.275, 6.963], [5.078, 3.962, 10.116], [3.134, 4.108, 12.069], [7.236, 1.981, 5.817], [2.794, 10.474, 6.481], [9.833, 9.723, 6.228], [7.792, 6.409, 5.378], [10.462, 1.144, 11.716], [9.788, 1.96, 12.973], [3.943, 6.858, 6.589], [9.902, 1.141, 10.166], [7.516, 4.09, 9.001], [10.046, 7.264, 12.181], [2.828, 7.73, 5.775], [3.059, 2.506, 7.604], [2.815, 0.906, 7.833], [5.392, 10.429, 12.104], [1.882, 0.29, 20.361], [9.844, 7.124, 16.455], [2.213, 5.52, 20.621], [3.896, 10.423, 18.996], [0.388, 5.64, 24.191], [3.911, 2.78, 19.145], [2.116, 4.063, 19.035], [0.368, 1.629, 20.519], [2.138, 8.304, 23.086], [7.386, 5.64, 24.191], [9.116, 2.812, 20.947], [2.102, 2.815, 20.936], [7.388, 6.893, 22.608], [9.338, 0.288, 20.358], [9.137, 8.304, 23.089], [5.698, 2.772, 20.951], [7.385, 4.169, 22.803], [5.634, 3.053, 23.093], [0.386, 9.419, 22.804], [9.135, 4.492, 24.618], [7.388, 0.388, 24.197], [7.385, 1.642, 22.616], [7.791, 3.205, 14.689], [0.387, 0.387, 24.198], [5.641, 9.741, 24.619], [2.137, 4.49, 24.621], [9.094, 4.091, 19.181], [2.007, 8.971, 17.168], [7.389, 9.421, 22.8], [5.639, 8.039, 20.886], [7.335, 6.635, 20.412], [5.54, 3.629, 17.039], [5.632, 1.685, 24.57], [0.313, 5.128, 19.249], [2.135, 6.933, 24.559], [0.358, 6.638, 20.533], [5.636, 6.936, 24.561], [3.885, 5.64, 24.189], [5.628, 3.956, 19.233], [3.883, 4.167, 22.801], [9.135, 9.739, 24.622], [9.138, 1.683, 24.57], [2.251, 9.155, 19.238], [8.982, 5.52, 20.689], [5.632, 9.354, 19.251], [2.134, 1.68, 24.572], [9.004, 9.198, 19.139], [5.634, 4.495, 24.615], [3.843, 1.366, 20.487], [5.641, 5.457, 20.67], [7.324, 10.451, 18.95], [2.134, 3.05, 23.096], [0.386, 6.892, 22.606], [3.887, 6.893, 22.606], [2.139, 9.738, 24.617], [5.431, 9.285, 17.083], [9.139, 6.934, 24.563], [9.022, 8.033, 20.925], [2.245, 8.036, 20.964], [0.386, 1.64, 22.614], [3.946, 5.275, 18.713], [5.631, 0.289, 20.744], [9.135, 3.052, 23.095], [3.91, 6.558, 20.477], [3.884, 1.641, 22.614], [5.639, 8.304, 23.087], [7.314, 5.217, 18.7], [3.889, 0.388, 24.197], [3.891, 9.42, 22.803], [7.394, 2.736, 18.975], [7.4, 1.385, 20.448], [0.387, 4.167, 22.804], [6.178, 0.723, 14.765], [0.467, 8.74, 16.037], [4.806, 10.295, 13.962], [0.341, 2.718, 18.881], [5.82, 6.666, 16.645], [3.862, 7.87, 18.901], [8.271, 1.529, 14.136], [0.389, 8.167, 19.19], [7.286, 4.836, 16.266], [3.494, 6.787, 16.871], [0.411, 5.524, 16.051], [6.6, 8.254, 16.072], [9.38, 4.586, 17.038], [5.352, 8.536, 14.478], [9.737, 9.62, 17.282], [7.174, 6.144, 14.475], [1.637, 7.146, 15.4], [3.776, 5.072, 15.437], [3.953, 3.303, 15.968], [2.469, 3.129, 17.067], [7.511, 1.391, 12.377], [7.364, 7.955, 18.832], [1.708, 5.591, 17.421]]}, "structure_after_r2SCAN": {"cell_angstrom": [10.5, 10.5, 30.0], "elements": "O O O Si O Si O Si O O O Si Si O Si O Si O O Si O O O Si Si O O O Si Si O Si O Si O Si O Si O Si O O Si O Si O O O O Si O O O O O O O O O O Si O Si O Si O O O O O Si O O O O O Hf O Hf Hf Hf Hf O O O O Hf O O Hf O O Hf O O Hf O O Hf O O O Hf O O O O Hf O Hf Hf O O O Hf O Hf O Hf O Hf O O Hf O O O O O O O O O O Hf Hf O Hf O Hf O O Hf O O Te Te O O O Te O Dy Dy Te Te O O O O O O Te O O O O", "tags": "00010110010111000001011011011100011010101001101101001010110000110101000111112111221121212222221222112111212122122211121211122221211211212212211211111111111111111111111", "positions_angstrom": [[5.747, 2.725, 7.722], [1.735, 3.892, 5.754], [0.318, 4.396, 7.9], [6.17, 3.134, 9.221], [6.294, 5.914, 7.582], [4.659, 3.994, 11.647], [1.41, 3.869, 10.07], [0.259, 4.372, 6.273], [9.318, 0.576, 5.492], [8.249, 5.334, 12.271], [5.131, 6.697, 5.486], [9.842, 8.703, 11.3], [0.644, 5.055, 9.307], [1.19, 2.058, 11.901], [8.843, 1.992, 6.152], [10.344, 5.91, 5.869], [7.461, 5.685, 8.684], [9.013, 8.357, 6.132], [1.593, 8.544, 7.856], [6.928, 8.022, 10.649], [6.5, 4.325, 5.531], [5.75, 8.857, 9.872], [10.253, 10.064, 12.136], [5.953, 2.95, 6.133], [1.671, 7.965, 9.345], [6.652, 7.538, 12.168], [3.918, 0.04, 8.719], [9.829, 5.471, 10.178], [9.748, 5.692, 11.794], [4.316, 8.955, 9.086], [9.634, 3.344, 5.662], [9.035, 6.769, 6.334], [1.346, 0.962, 8.524], [1.528, 3.651, 11.659], [5.138, 2.56, 12.247], [6.416, 5.857, 5.953], [0.431, 8.596, 10.127], [2.049, 9.017, 6.373], [6.313, 1.732, 10.06], [10.226, 0.905, 8.555], [7.104, 6.586, 9.936], [4.352, 7.884, 7.825], [3.193, 3.701, 6.482], [1.597, 6.358, 9.246], [6.839, 6.027, 12.795], [0.735, 9.336, 5.516], [3.085, 8.412, 10.015], [5.527, 5.16, 12.328], [9.304, 1.963, 7.721], [5.878, 1.292, 11.571], [8.743, 6.346, 7.906], [9.842, 10.011, 7.828], [0.446, 4.7, 12.362], [4.4, 3.028, 5.568], [8.336, 8.846, 10.679], [3.531, 5.275, 6.963], [5.02, 3.969, 10.041], [3.071, 4.044, 12.008], [7.236, 1.981, 5.817], [2.794, 10.474, 6.481], [9.833, 9.723, 6.228], [7.792, 6.409, 5.378], [10.282, 1.178, 11.728], [9.399, 1.979, 12.839], [3.943, 6.858, 6.589], [9.859, 1.144, 10.139], [7.516, 4.09, 9.001], [9.962, 7.295, 12.137], [2.828, 7.73, 5.775], [3.059, 2.506, 7.604], [2.815, 0.906, 7.833], [4.862, 10.526, 11.916], [1.011, 0.137, 19.877], [9.081, 7.003, 16.147], [1.362, 5.361, 20.131], [3.024, 10.279, 18.523], [-0.488, 5.487, 23.703], [3.036, 2.633, 18.681], [1.243, 3.9, 18.558], [-0.492, 1.475, 20.045], [1.263, 8.152, 22.598], [6.511, 5.488, 23.703], [8.252, 2.655, 20.464], [1.229, 2.662, 20.456], [6.513, 6.74, 22.119], [8.482, 0.147, 19.84], [8.261, 8.151, 22.601], [4.835, 2.619, 20.46], [6.51, 4.016, 22.315], [4.758, 2.9, 22.605], [-0.489, 9.266, 22.315], [8.26, 4.34, 24.13], [6.513, 0.235, 23.709], [6.509, 1.489, 22.127], [7.222, 3.064, 14.34], [-0.488, 0.234, 23.709], [4.766, 9.588, 24.13], [1.261, 4.338, 24.132], [8.25, 3.942, 18.746], [1.172, 8.847, 16.695], [6.514, 9.269, 22.312], [4.788, 7.888, 20.382], [6.465, 6.484, 19.916], [4.674, 3.417, 16.574], [4.756, 1.532, 24.081], [-0.546, 4.995, 18.799], [1.26, 6.78, 24.07], [-0.503, 6.503, 20.055], [4.761, 6.783, 24.072], [3.01, 5.488, 23.701], [4.752, 3.799, 18.762], [3.008, 4.014, 22.312], [8.259, 9.586, 24.133], [8.263, 1.53, 24.081], [1.387, 9.005, 18.758], [8.105, 5.377, 20.228], [4.744, 9.22, 18.772], [1.259, 1.528, 24.083], [8.151, 9.065, 18.641], [4.759, 4.342, 24.127], [2.966, 1.214, 20.014], [4.779, 5.305, 20.189], [6.452, 10.292, 18.469], [1.259, 2.897, 22.608], [-0.489, 6.739, 22.117], [3.012, 6.74, 22.117], [1.264, 9.586, 24.128], [4.567, 9.056, 16.618], [8.264, 6.781, 24.075], [8.127, 7.892, 20.405], [1.375, 7.876, 20.476], [-0.489, 1.488, 22.126], [3.1, 5.126, 18.216], [4.759, 0.146, 20.261], [8.259, 2.9, 22.606], [3.045, 6.404, 19.997], [3.008, 1.489, 22.125], [4.764, 8.152, 22.598], [6.455, 5.067, 18.221], [3.014, 0.235, 23.708], [3.016, 9.268, 22.314], [6.537, 2.589, 18.484], [6.532, 1.236, 19.957], [-0.489, 4.014, 22.315], [5.865, 0.545, 14.607], [-0.353, 8.578, 15.591], [4.412, 10.249, 13.815], [-0.509, 2.575, 18.403], [4.981, 6.446, 16.102], [2.986, 7.715, 18.42], [7.916, 1.413, 14.03], [-0.47, 8.03, 18.716], [6.484, 4.606, 15.911], [2.671, 6.59, 16.414], [-0.466, 5.387, 15.619], [5.915, 8.028, 15.832], [8.569, 4.43, 16.634], [4.91, 8.448, 14.054], [8.93, 9.512, 16.816], [6.927, 6.109, 14.377], [0.793, 6.973, 14.991], [2.942, 4.871, 14.984], [3.106, 3.109, 15.498], [1.635, 2.926, 16.592], [7.242, 0.882, 12.317], [6.5, 7.795, 18.258], [0.864, 5.367, 16.943]]}, "notes_on_the_results": {"known_limit": "Where our DFT code holds a lanthanide's 4f shell in the core, it uses pslibrary's PAW files with an added f projector. That projector was set by agreement with VASP, so a repeat in VASP isn't wholly independent. "}, "run_times": ["melt and quench of 2 cells with the learned potential PET-MAD, 64 runs (167 atoms): 2,079 to 9,464 s each on 4 vCPUs (AMD EPYC, Intel Xeon).", "r²SCAN relaxation in our DFT code, 127 runs (167 atoms): 166 to 764 s each on 16 vCPUs (AMD EPYC, Intel Xeon).", "HSE06 single point in our DFT code, 4 runs (167 atoms): 463 to 773 s each on 16 vCPUs (AMD EPYC)."]}